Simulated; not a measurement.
{"formula": "VP4O12", "space_group": "C2/c", "property": "effective masses", "method": {"name": "r²SCAN+U without spin–orbit coupling or phonons, as the bare bands' conductivity masses, averaged over each edge's carriers at 300 K", "program": "The DFT code and BoltzTraP2 26.3.1"}, "notes": ["A carrier's mass is the harmonic mean over directions.", "The distance to the next band is the least at one k-point, among the states within 0.1 eV of the edge.", "The moments are held in their order, which a real crystal may have lost at 300 K. Another order, even of nearly the same energy, can halve or double a heavy mass.", "Values are capped at 50 mₑ. A heavier mass is only rough, and the interpolation's noise can make it far too light.", "These masses can depend strongly on the U, and with the same U two codes differed by a quarter in one of our tests. Real carriers in such a crystal may hop as small polarons, which are left out.", "Coordinates of k are in the reciprocal axes of the conventional cell.", "The remaining notes are on the crystal's structure and ground state.", "r²SCAN+U can choose the wrong magnetic order, or give one to a crystal that really has none.", "A U can give moments to a compound with one d electron that really has none, as it does the metal SrVO₃, and VO₂, whose ions really pair."], "caution": "Some of these results are doubtful; see the notes after them.", "structure": {"cell": {"a": 11.638, "b": 8.148, "c": 9.799, "beta": 116.72}, "sites": [["V", "4c", 0.25, 0.25, 0], ["P", "8f", -0.0089, 0.242, 0.0291], ["P", "8f", 0.1827, 0.0075, 0.6974], ["O", "8f", 0.0294, 0.3887, 0.4026], ["O", "8f", 0.0536, 0.0922, 0.1502], ["O", "8f", 0.0753, 0.2448, 0.944], ["O", "8f", 0.1428, 0.1602, 0.5855], ["O", "8f", 0.2287, 0.066, 0.8578], ["O", "8f", 0.2259, 0.4025, 0.8343]], "relaxed_in": "r²SCAN+U (U = 1 eV on V)", "starting_structure": "a calculated one from the Materials Project"}, "values": {"electron_mass_mₑ": "over 50", "electron_masses_by_direction_mₑ": {"at 6° from a": 46, "along b": "over 50", "at 6° from the normal to the ab plane": "over 50"}, "electron_density_of_states_mass_mₑ": 14, "effective_density_of_conduction_states_at_300_K_per_cm3": 1.3e+21, "conduction_bottom_at": "zone-boundary point k = (1, 0, 0)", "distance_to_the_next_conduction_band_of_its_spin_eV": 0.11, "hole_mass_mₑ": 47, "hole_masses_by_direction_mₑ": {"at 6° from c": 33, "along b": "over 50", "at 6° from the normal to the bc plane": "over 50"}, "hole_density_of_states_mass_mₑ": 21, "effective_density_of_valence_states_at_300_K_per_cm3": 2.4e+21, "valence_top_at": "zone-boundary point k = (1, 0, 0)", "distance_to_the_next_valence_band_of_its_spin_eV": 0.0}, "ground_state": {"method": "r²SCAN+U", "program": "dft", "energy_above_hull_meV_per_atom": 38, "magnetic_order": "antiferromagnetic", "kind_of_order_is_decided_in_this_method": false}, "notes_on_the_results": {"notes": ["Electrons, whose edge lies at the zone-boundary point k = (1, 0, 0): 45.7 mₑ at 6° from a, 60 along b and 74 at 6° from the normal to the ab plane, with a harmonic mean of 58. Their density-of-states mass, with all bands and valleys, is 14.2 mₑ. At the edge's own wavevector, the next band of its spin lies 0.19 eV higher. Among the states within 0.1 eV of the edge, that vertical distance falls to about 0.11 eV.", "Holes, whose edge lies at the zone-boundary point k = (1, 0, 0): 33.1 mₑ at 6° from c, 58 along b and 63 at 6° from the normal to the bc plane, with a harmonic mean of 47.4. Their density-of-states mass, with all bands and valleys, is 21.1 mₑ. At the edge's own wavevector, the next band of its spin lies 0.16 eV lower. Among the states within 0.1 eV of the edge, that vertical distance falls to zero.", "HSE06 puts the valence top at zone-boundary point k = (0.5, 0.5, 0), so the holes' masses may differ from these.", "The gap of these bands, 1.50 eV, is well under HSE06's, 2.75, but HSE06 can overstate the gaps of such compounds, so either may be the nearer.", "The remaining notes are on the crystal's structure and ground state.", "Another structure of this formula, one from the Materials Project in space group Pbcn, lies 19 meV per atom below the crystal.", "The magnetic order is undecided, since the lowest states are too close to rank with confidence.", "The gap depends on the order: in r²SCAN+U and on the same k-points, another state, with a net moment of 1.0 μB per formula unit, has a gap that is 0.20 eV narrower."], "on_the_method": {"known_error": "We have no test on magnets or on bands as narrow as its electrons' and holes', whose masses depend strongly on the functional and the U, and whose real carriers often hop as small polarons."}}, "run_times": {"this_property": ["r²SCAN+U single point with band energies, 6 runs (34 atoms, 100 k-points, spin-polarised): from 63 s (bands at 73 k-points) to 3.7 min (bands at 320 k-points) on 16 vCPUs (Intel Xeon), summing to 11 min.", "BoltzTraP2, band interpolation and Boltzmann transport (34 atoms, 12 bands, 457 irreducible k-points): 11 s on 4 vCPUs (AMD EPYC).", "Together these used 3.0 vCPU-hours."]}}